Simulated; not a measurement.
{"guest": "Zn", "face": "Ru(10-11)", "about": "Zn in place of Ru, from the face inwards. That bears on whether it gathers at the face of a growing film of Ru, or is buried in it. The face was cut from the crystal with a = 2.71, c = 4.28 Å.", "method": "Plane-wave PAW DFT in VASP 6.6.1, with its usual datasets at 450 eV. rev-vdW-DF2 made the structures, from the proposals of the learned potential PET-MAD. RPBE, BEEF-vdW and r²SCAN+rVV10 are single points on those, with all lengths scaled to each one's own lattice. The face is an ideal one, in a small cell with no other defect, and energies are electronic unless they say otherwise. The slab is Ru60, 10.5 Å thick with its lowest 20 atoms held, in a cell of 0.66 nm² by 24.1 Å. Its k-mesh is 3×3 for structures and 4×4 shifted for energies, which are extrapolated from a Gaussian smearing of 0.2 eV, and have a dipole correction. The slab's runs have no spin, and each state was tested for a magnet from one start in rev-vdW-DF2. Against rev-vdW-DF2's, lengths are +0.9% in RPBE, +0.8% in BEEF-vdW, -0.3% in r²SCAN+rVV10. The guest is counted from solid Zn, and the atom that it replaces from solid Ru.", "search": "One Ru atom was replaced in each of 4 of its planes. At each site, PET-MAD relaxed 32 starts up to 1.5 Å off the site, and DFT the lowest one or two that stayed within 2.4 Å of it and left the other atoms on theirs. Any structure in which whole planes of the film had slid was set aside, even if lower, since these values are for the unfaulted film. The guest may be lower between the atoms, on top of the face, or where a neighbour has filled the site, none of which is sought here, and nor is any barrier.", "known_errors": ["Our check against measurements, mostly quoted ones, had only lone atoms in pure metals, with no halogen and only two on a lattice site. It added the interstitials' zero-point energies. For the deepest H's energy against the enthalpy of solution in the bulk, in 14 cases (H), rev-vdW-DF2 was off by a mean 0.11 eV (24% of their mean size), and by 21% in the changes between them, which met our mark. The first figure is 42% in RPBE, 52% in BEEF-vdW and 23% in r²SCAN+rVV10. For the face's state against the deepest, beside the enthalpy of segregation, in 15 cases (C, S, Si and H), rev-vdW-DF2 was off by a mean 0.29 eV (23% of their mean size), and by 56% in the changes between them, which missed our mark. The first figure is 25% in RPBE, 25% in BEEF-vdW and 30% in r²SCAN+rVV10. Those on a lattice site were off by 0.70 eV (50%) and 0.75 eV (79%), against measurements that we had marked beforehand as weak.", "In random samples, the differences between a case's states and tops moved by a mean 0.01 eV (1% of their mean size) and at most 0.10 eV, in 174 cases, with two more k-points each way in rev-vdW-DF2. Lone atoms' formation energies then moved by a mean 0.01 eV (1% of their mean size) and at most 0.14 eV, in 171 cases. The Bader charges' grid wasn't tested.", "Our DFT code, a second code with its own datasets, differed on the energies between states and tops by a mean 0.02 eV (1% of their mean size) and at most 0.14 eV, in 122 cases, and in r²SCAN+rVV10 by a mean 0.02 eV (1% of their mean size) and at most 0.15 eV, in 122 cases. It didn't repeat the formation energies.", "On lattice sites, a larger slab moved those differences in rev-vdW-DF2 by a mean 0.11 eV (13% of their mean size) and at most 0.53 eV, in 18 cases, and the formation energies by a mean 0.09 eV (5% of their mean size) and at most 0.59 eV, in 20 cases.", "Between the atoms, a larger slab moved those differences in rev-vdW-DF2 by a mean 0.08 eV (4% of their mean size) and at most 0.37 eV, in 9 cases, and the formation energies by a mean 0.05 eV (4% of their mean size) and at most 0.20 eV, in 9 cases.", "With three times the starts, on the same potential, 1 of 119 states and 1 of 15 tops were new or over 0.05 eV lower."], "sites": [{"site_under_the_outermost_atoms_Å": 0.0, "the_guest_lies": "in the site", "formation_energy_eV": {"rev-vdW-DF2": -0.93, "RPBE": -0.85, "BEEF-vdW": -0.91, "r²SCAN+rVV10": -0.96, "range": "0.11 eV, 12% of their mean size", "signs": "agree"}, "energy_over_that_at_4.4_Å_eV": {"rev-vdW-DF2": -1.43, "RPBE": -1.31, "BEEF-vdW": -1.34, "r²SCAN+rVV10": -1.39, "range": "0.12 eV, 9% of their mean size", "signs": "agree"}, "in_rev-vdW-DF2": {"move_off_the_site_Å": 0.24, "height_over_the_clean_face's_outermost_atoms_Å": 0.22, "nearest_neighbours_Å": {"Ru": [2.66, 2.7, 2.7, 2.73, 2.73, 2.79, 2.79, 2.81]}, "bader_charge_e": 0.2, "largest_move_of_a_film_atom_Å": 0.06, "it_and_its_neighbours_Å": "Zn 0.00 0.00 0.22; Ru 1.53 2.12 -0.27; Ru -0.25 -2.64 -0.30; Ru -2.42 -1.07 -0.30; Ru -2.26 1.52 0.00; Ru 2.16 -1.66 0.00; Ru -0.49 1.64 -1.98; Ru 1.71 0.05 -1.98; Ru -0.72 -1.00 -2.31"}}, {"site_under_the_outermost_atoms_Å": 0.3, "the_guest_lies": "in the site", "formation_energy_eV": {"rev-vdW-DF2": -0.71, "RPBE": -0.65, "BEEF-vdW": -0.71, "r²SCAN+rVV10": -0.76, "range": "0.11 eV, 16% of their mean size", "signs": "agree"}, "energy_over_that_at_4.4_Å_eV": {"rev-vdW-DF2": -1.21, "RPBE": -1.12, "BEEF-vdW": -1.14, "r²SCAN+rVV10": -1.18, "range": "0.09 eV, 8% of their mean size", "signs": "agree"}, "in_rev-vdW-DF2": {"move_off_the_site_Å": 0.26, "height_over_the_clean_face's_outermost_atoms_Å": -0.04, "nearest_neighbours_Å": {"Ru": [2.64, 2.64, 2.64, 2.72, 2.72, 2.77, 2.77, 2.88, 2.88]}, "bader_charge_e": 0.21, "largest_move_of_a_film_atom_Å": 0.08, "it_and_its_neighbours_Å": "Zn 0.00 0.00 -0.04; Ru -1.54 -2.15 -0.01; Ru 0.31 2.63 0.00; Ru 2.39 1.12 0.00; Ru 2.25 -1.51 -0.29; Ru -2.14 1.66 -0.29; Ru 0.23 -1.98 -1.96; Ru -1.95 -0.42 -1.96; Ru 1.78 0.17 -2.31; Ru -0.40 1.74 -2.31"}}, {"site_under_the_outermost_atoms_Å": 2.3, "the_guest_lies": "in the site", "formation_energy_eV": {"rev-vdW-DF2": 0.71, "RPBE": 0.68, "BEEF-vdW": 0.62, "r²SCAN+rVV10": 0.63, "range": "0.09 eV, 14% of their mean size", "signs": "agree"}, "energy_over_that_at_4.4_Å_eV": {"rev-vdW-DF2": 0.2, "RPBE": 0.22, "BEEF-vdW": 0.19, "r²SCAN+rVV10": 0.21, "range": "0.03 eV, 15% of their mean size", "signs": "agree"}, "in_rev-vdW-DF2": {"move_off_the_site_Å": 0.06, "height_over_the_clean_face's_outermost_atoms_Å": -2.34, "nearest_neighbours_Å": {"Ru": [2.64, 2.65, 2.65, 2.67, 2.67, 2.68, 2.68, 2.68, 2.71, 2.71, 2.73, 2.73]}, "bader_charge_e": 0.33, "largest_move_of_a_film_atom_Å": 0.05, "it_and_its_neighbours_Å": "Zn 0.00 0.00 -2.34; Ru 0.68 0.94 0.03; Ru -1.98 -0.43 -4.05; Ru 0.22 -2.02 -4.05; Ru 0.48 -1.65 -0.29; Ru -1.71 -0.07 -0.29; Ru -1.55 -2.15 -1.97; Ru 0.23 2.63 -1.93; Ru 2.42 1.05 -1.93; Ru 1.78 0.13 -4.38; Ru -0.44 1.73 -4.38; Ru -2.21 1.60 -2.28; Ru 2.22 -1.59 -2.28"}}, {"site_under_the_outermost_atoms_Å": 4.4, "the_guest_lies": "in the site", "formation_energy_eV": {"rev-vdW-DF2": 0.5, "RPBE": 0.47, "BEEF-vdW": 0.43, "r²SCAN+rVV10": 0.43, "range": "0.07 eV, 15% of their mean size", "signs": "agree"}, "in_rev-vdW-DF2": {"move_off_the_site_Å": 0.01, "height_over_the_clean_face's_outermost_atoms_Å": -4.36, "nearest_neighbours_Å": {"Ru": [2.67, 2.67, 2.67, 2.67, 2.68, 2.69, 2.73, 2.73, 2.73, 2.73, 2.75, 2.75]}, "bader_charge_e": 0.29, "largest_move_of_a_film_atom_Å": 0.06, "it_and_its_neighbours_Å": "Zn 0.00 0.00 -4.36; Ru 2.43 1.05 -4.01; Ru 0.23 2.64 -4.01; Ru 0.21 -2.03 -6.09; Ru -1.55 -2.16 -4.04; Ru -1.99 -0.45 -6.09; Ru 0.67 0.93 -1.93; Ru 1.76 0.12 -6.44; Ru -2.22 1.59 -4.37; Ru -0.44 1.71 -6.44; Ru 2.22 -1.60 -4.37; Ru -1.77 -0.13 -2.26; Ru 0.44 -1.72 -2.26"}}], "run_times": ["rev-vdW-DF2 single points on a crystal at several volumes in VASP, 2 runs (2 atoms): 370 to 471 s each on 16 vCPUs (AMD EPYC).", "RPBE single points on a crystal at several volumes in VASP, 2 runs (2 atoms): 45 to 47 s each on 16 vCPUs (AMD EPYC).", "BEEF-vdW single points on a crystal at several volumes in VASP, 2 runs (2 atoms): 263 to 384 s each on 16 vCPUs (AMD EPYC, Intel Xeon).", "r²SCAN+rVV10 single points on a crystal at several volumes in VASP, 2 runs (2 atoms): 132 to 166 s each on 16 vCPUs (AMD EPYC).", "a search with the learned potential PET-MAD, 5 runs (60 atoms): 32 to 53 s each on 16 vCPUs (AMD EPYC, Intel Xeon).", "rev-vdW-DF2 relaxation of a slab in VASP, with the learned potential PET-MAD choosing the steps, 6 runs (60 atoms): 976 to 1,727 s each on 16 vCPUs (AMD EPYC, Intel Xeon).", "rev-vdW-DF2 single point on a slab in VASP, with Bader's charges by critic2, 5 runs (60 atoms): 779 to 1,082 s each on 16 vCPUs (AMD EPYC, Intel Xeon).", "RPBE, BEEF-vdW and r²SCAN+rVV10 single points on a slab in VASP, 5 runs (60 atoms): 4,972 to 8,418 s each on 16 vCPUs (AMD EPYC, Intel Xeon).", "rev-vdW-DF2 test for spin in VASP, 5 runs (60 atoms): 2,128 to 4,233 s each on 16 vCPUs (AMD EPYC, Intel Xeon)."]}